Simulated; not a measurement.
{"formula": "Na2CrMoO4", "space_group": "P2/m", "property": "electric field gradients and quadrupole couplings", "method": {"name": "r²SCAN+U (U = 1 eV on Cr and 2.7 eV on Mo)", "program": "dft", "known_error": "In our tests on 74 crystals, none a known magnet or with a U, 83 quadrupole couplings lay typically 10% from the measured ones, but small ones can be far off, and in four salts with nearly degenerate d orbitals Fe's Mössbauer splittings were mostly 1.6 to 3 times too large."}, "notes": ["The gradients are for atoms at rest. Vzz is the tensor's principal value of largest size. A coupling is the size of eQVzz/h, for the isotope's tabulated quadrupole moment Q (Stone, IAEA, INDC(NDS)-0833, 2021). A site's number counts its element's sites in the structure's order.", "The gradients are those of the magnetic state, whose order, uneven filling of the orbitals or slight distortion can give a site a gradient or an asymmetry that the structure's symmetry forbids. Where it makes a site's atoms differ, the largest is given. An NQR line leaves out the hyperfine field of that order, which would split it.", "The remaining notes are on the crystal's structure and ground state.", "The gap in r²SCAN+U may be too narrow, but a U on Mo or W can also open a gap in a crystal that is really a metal.", "r²SCAN+U can choose the wrong magnetic order, or give one to a crystal that really has none."], "caution": "The crystal's structure or ground state is in some doubt; see the notes after the results.", "values": {"sites": {"Na1": {"Vzz_1e21_V_per_m2": -1.08, "asymmetry": 0.41, "Vzz_axis": "at 48° to its shortest bond (to O)", "isotope": "23Na", "quadrupole_coupling_size_MHz": 2.72, "highest_NQR_line_MHz": 1.4}, "Na2": {"Vzz_1e21_V_per_m2": -0.79, "asymmetry": 0.38, "Vzz_axis": "at 40° to its shortest bond (to O)", "isotope": "23Na", "quadrupole_coupling_size_MHz": 1.98, "highest_NQR_line_MHz": 1.01}, "Cr": {"Vzz_1e21_V_per_m2": 0.75, "asymmetry": 0.22, "isotope": "53Cr", "quadrupole_coupling_size_MHz": 2.71, "highest_NQR_line_MHz": 1.36}, "Mo": {"Vzz_1e21_V_per_m2": -3.49, "asymmetry": 0.8, "isotope": "95Mo", "quadrupole_coupling_size_MHz": 1.86, "highest_NQR_line_MHz": 0.508}, "O1": {"Vzz_1e21_V_per_m2": -1.92, "asymmetry": 0.42, "isotope": "17O", "quadrupole_coupling_size_MHz": 1.19, "highest_NQR_line_MHz": 0.345}, "O2": {"Vzz_1e21_V_per_m2": 1.52, "asymmetry": 0.8, "isotope": "17O", "quadrupole_coupling_size_MHz": 0.943, "highest_NQR_line_MHz": 0.258}}}, "structure": {"cell": {"a": 5.397, "b": 3.039, "c": 5.622, "beta": 108.11}, "sites": [["Na", "1a", 0, 0, 0], ["Na", "1e", 0.5, 0.5, 0], ["Cr", "1f", 0, 0.5, 0.5], ["Mo", "1g", 0.5, 0, 0.5], ["O", "2m", 0.2213, 0, 0.7004], ["O", "2n", 0.2457, 0.5, 0.2908]], "relaxed_in": "r²SCAN+U (U = 1 eV on Cr and 2.7 eV on Mo)", "starting_structure": "a calculated one from the Alexandria database"}, "ground_state": {"method": "r²SCAN+U", "program": "dft", "energy_above_hull_meV_per_atom": 13, "magnetic_order": "antiferromagnetic"}, "notes_on_the_results": {"notes": ["The remaining notes are on the crystal's structure and ground state.", "In its magnetic order, a distortion shifts atoms by up to 0.03 Å, which is averaged out in the structure that is given.", "A U works against bonds between atoms of Mo or W, and favours moments in their place. In this crystal, atoms of Mo or W have moments, and their polyhedra share edges or faces. Not all such neighbours really bond. But if these do, their moments, their couplings and the gap may be false, and a form with shorter bonds may be more stable. An oxide may also seem much more stable than it is: of 36 with such moments, the U lowered the energy above the hull in 28, and by over 100 meV per atom in 11."]}, "run_times": {"this_property": ["r²SCAN+U single point with electric field gradients (16 atoms, 240 k-points, spin-polarised): 59 s on 16 vCPUs (Intel Xeon)."]}}